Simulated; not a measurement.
{"formula": "NH4CuPO4·H2O", "space_group": "Pmn2_1", "property": "band gap", "method": {"name": "HSE06, without phonons or spin–orbit coupling", "program": "dft", "known_error": "In our tests on nine magnetic oxides of copper, HSE06's gap was always wider than the measured one, by 1.4 eV on average."}, "notes": ["The least direct gap is taken within one spin.", "HSE06's band edges were sought on its k-mesh, at points where the ground state's bands lie at or near their edges, and where its own levels pointed to a narrower gap. So a place that symmetry doesn't fix is usually taken from those bands, and is only rough.", "Excitations within a partly filled d shell can absorb light far below this gap.", "Coordinates of k are in the reciprocal axes of the conventional cell.", "The remaining notes are on the crystal's structure and ground state.", "A real form can lie above another if it is made at high pressure or temperature. DFT can also misrank two forms, as r²SCAN puts rutile above anatase, and hcp Co above bcc.", "r²SCAN binds monovalent Cu in oxides too weakly against divalent Cu and the metal, by about 0.1 eV for each Cu atom in our test against measurement. So it makes Cu₂O unstable against CuO and Cu, though the real one is stable.", "r²SCAN+rVV10 can choose the wrong magnetic order, or give one to a crystal that really has none."], "caution": "The crystal's structure or ground state is in some doubt; see the notes after the results.", "values": {"band_gap_eV": 3.07, "gap_type": "indirect", "valence_top_at": "zone-boundary point k = (0, 0.5, 0)", "conduction_bottom_at": "near k = (0, 0.5, 0.38)", "least_direct_gap_eV": 3.13, "least_direct_gap_at": "near k = (0, 0.5, 0.15)", "sizes_of_the_largest_moments_within_atomic_spheres_μB": {"Cu": 0.8}}, "structure": {"cell": {"a": 5.692, "b": 8.659, "c": 4.694}, "sites": [["N", "2a", 0, 0.0334, 0], ["H", "2a", 0, 0.9648, 0.1841], ["H", "2a", 0, 0.964, 0.8181], ["H", "4b", 0.1371, 0.3249, 0.4772], ["H", "4b", 0.1484, 0.1007, 0.9983], ["Cu", "2a", 0, 0.4737, 0.9075], ["P", "2a", 0, 0.6929, 0.4616], ["O", "2a", 0, 0.3112, 0.6016], ["O", "2a", 0, 0.6558, 0.1417], ["O", "2a", 0, 0.8699, 0.4936], ["O", "4b", 0.2191, 0.624, 0.6115]], "relaxed_in": "r²SCAN+rVV10", "starting_structure": "a measured one from the Crystallography Open Database"}, "ground_state": {"method": "r²SCAN+rVV10", "program": "dft", "energy_above_hull_meV_per_atom": 19, "band_gap_eV": 0.34, "magnetic_order": "ferromagnetic", "kind_of_order_is_decided_in_this_method": false}, "notes_on_the_results": {"notes": ["Both edges belong to the minority spin.", "The remaining notes are on the crystal's structure and ground state.", "Another structure of this formula, one from the Materials Project in space group P2_1/c, lies 19 meV per atom below the crystal.", "The magnetic order is undecided, since the lowest states are too close to rank with confidence."]}, "run_times": {"this_property": ["HSE06 single point with band energies (28 atoms, 32 k-points, bands at 3 k-points, spin-polarised): 49 s on 16 vCPUs (AMD EPYC)."]}}